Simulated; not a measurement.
{"what": "The least recoil energy that knocks Al off a surface, as in sputtering and in the ion step of plasma atomic layer etching", "surface": "bare Al(100)", "kick": "It's given to the Al atom, 25° from the outward normal, towards one azimuth that was drawn at random from those with no atom straight ahead.", "series": "Other records change the material, its ending, the modifier, its coverage, the kicked atoms or the angle.", "method": "Born–Oppenheimer molecular dynamics in plane-wave PAW DFT, with r²SCAN in VASP, a cutoff of 400 eV and no dipole correction. It has a shifted 2×2 mesh, Gaussian smearing of 0.2 eV, whose free energy it follows, and the PAW file Al.", "search": "The kicked atoms are given one common velocity, and the rest start still, at 0 K. Velocity Verlet moves them on VASP's forces, with no thermostat and a time step that keeps each move under about 0.1 Å. As bonds stretch, the electrons are solved again from spin-polarised starts, and a lower state is taken. A trial near the threshold then goes back to about where that state became the lower. The energy that it still gains is added to the outward motion of the kicked atoms and their ligands. A trial ends once the leading atom has turned back, or has come clear, with whatever it carries, by 2.5 Å more than the covalent radii's sum and at least 4 Å, or by 0.8 Å less once it's over the whole slab and pulled by under 0.2 eV/Å. One that does neither in 1.6 ps or 700 steps, or that nears the slab's next image, counts as not leaving. One that is clear counts as leaving if it has energy to spare. That is its kinetic energy along the normal, less the binding that remains and the numerical drift of the total energy, of which a hot molecule, or one with atoms that weren't kicked, is charged only its rise's share. The binding comes from the slab and the fragment calculated apart, each neutral and as it stands. Kicks are tried until one that takes it off and one that doesn't lie within 6%. That assumes that a stronger kick never does less, which can fail where the atom runs into others or can take them with it. Where that seemed likely, a weaker kick was tried too.", "limits": "This is one site and one direction, and counts only the first flight. What leaves is taken to be neutral, and the electrons stay in their lowest state that was found. Their total spin is free to change, which a real flight may be too quick for, and would then cost more. There are no vibrations, which would spread the threshold, and no spin–orbit coupling, which would lower it for a heavy open-shell atom. It isn't the ion energy at which sputtering begins, since an ion passes on only part of its energy, and that has to be turned outwards.", "check_against_measurements": "Three thresholds in r²SCAN were checked against electron-beam damage. A threshold's largest part is the energy to free an atom, which was checked by 24 elements' cohesive energies, without zero-point or spin–orbit terms. In r²SCAN those are a mean of 0.36 eV (6%) off, and the differences between elements 0.51 eV (25%), of which 94% have the right sign. The three thresholds meet the marks that were set beforehand, but those differences miss theirs, of 20%, so a comparison between elemental solids is rough. Al's own cohesive energy is 3.61 eV, 6.5% over the measured one (Kittel, 2005).", "slab": "Al₈₀, over 127 Å². The slab was cut from the bulk crystal, with 5 atomic layers. The lowest 2 are held at the bulk's places. Its lattice is r²SCAN+rVV10's, from our DFT code. Its free atoms were relaxed in r²SCAN in VASP, to a largest force of 0.03 eV/Å. The relaxation was local, and in this one cell, so it can miss a reconstruction of the real face.", "threshold_in_r²SCAN": {"eV": 5.63, "between_eV": [5.371, 5.666], "found": "where the spare energy vanishes, by interpolation", "the_Al_leaves_just_above_it_as": "Al", "ratio_to_the_frozen_removal_energy": 1.34, "note": "After a kick of 5.371 eV, Al comes clear, but too slowly along the normal to get away. It then still has 1.2 eV of sideways motion, and wasn't followed further, so it might bounce off, and a kick under this threshold remove it in the end."}, "the_kicked_atoms": {"about": "In r²SCAN, before the kick. Bonds are judged by distance, up to 1.25 times the covalent radii's sum, but none is counted between a compound's cations, and only one for an H on a non-metal. Bader's charges scatter by about 0.1 e between like atoms.", "kicked_mass_Da": 27.0, "depth_of_the_Al_under_the_highest_atom_Å": 0.0, "bonds_to_the_rest_Å": {"Al–Al": [2.82, 2.82, 2.82, 2.82, 2.85, 2.85, 2.85, 2.85]}, "Bader_charges_e": {"the_kicked_Al": 0.03, "mean_of_the_atoms_that_hold_it": {"Al": 0.0}}}, "frozen_removal_energy": {"about": "The energy to take the kicked atoms far away with every atom frozen, theirs and the slab's, as single points on the r²SCAN structure. The slab and the free atoms are each neutral, and each the lowest that a few starting spins led to. The other methods start from r²SCAN's electronic states, and only rVV10 has long-range dispersion. Nothing relaxes, so it's more than a desorption energy.", "eV": {"r²SCAN": 4.2, "r²SCAN+rVV10": 4.36, "PBEsol": 4.42, "RPBE": 3.66}, "the_methods": "agree that it costs energy", "spread_eV": 0.75, "spread_%_of_r²SCAN's": 17.9, "moments_in_r²SCAN_μB": {"free Al": 1, "the slab that is left": 0.0}}, "trials_in_r²SCAN": [{"kick_eV": 5.371, "outcome": "Al comes clear, but would fall back", "after_fs": 193, "steps_calculated": 87, "highest_rise_Å": 5.1, "kinetic_energy_along_the_normal_eV": 0.05, "binding_that_remains_eV": 0.3, "spare_eV": -0.24, "gained_by_changes_of_spin_state_eV": 0.03, "drift_of_the_total_energy_%_of_the_kick": -0.2}, {"kick_eV": 5.666, "outcome": "Al leaves", "after_fs": 151, "steps_calculated": 76, "highest_rise_Å": 5.11, "kinetic_energy_along_the_normal_eV": 0.35, "binding_that_remains_eV": 0.3, "spare_eV": 0.03, "gained_by_changes_of_spin_state_eV": 0.04, "drift_of_the_total_energy_%_of_the_kick": 0.4}, {"kick_eV": 5.978, "outcome": "Al leaves", "after_fs": 133, "steps_calculated": 74, "highest_rise_Å": 5.09, "kinetic_energy_along_the_normal_eV": 0.64, "binding_that_remains_eV": 0.3, "spare_eV": 0.35, "gained_by_changes_of_spin_state_eV": 0.03, "drift_of_the_total_energy_%_of_the_kick": -0.1}, {"kick_eV": 6.817, "outcome": "Al leaves", "after_fs": 104, "steps_calculated": 66, "highest_rise_Å": 5.0, "drift_of_the_total_energy_%_of_the_kick": 4.0}], "the_slowest_flight_that_left": {"about": "In r²SCAN, after the kick of 5.666 eV. The rise, the kinetic energy and the pull are along the normal, for the centre of mass of the kicked atoms with any ligands that hung on them, less any that have broken away. Their moment is that within the PAW spheres, which hold only part of it.", "columns": ["fs", "rise_Å", "kinetic_energy_eV", "the_cell's_potential_energy_eV", "pull_back_eV_per_Å", "moment_μB"], "rows": [[9.88, 0.56, 4.37, 0.36, 0.76, 0.0], [18.82, 1.05, 3.99, 0.82, 0.79, 0.0], [28.19, 1.54, 3.58, 1.24, 0.91, 0.0], [38.02, 2.02, 3.11, 1.66, 1.06, 0.0], [50.18, 2.57, 2.5, 2.16, 1.17, 0.0], [61.33, 3.01, 1.97, 2.59, 1.2, 0.0], [77.48, 3.56, 1.33, 3.1, 1.09, 0.0], [95.29, 4.05, 0.84, 3.51, 0.89, 0.0], [117.26, 4.53, 0.53, 3.8, 0.45, 0.09], [145.65, 5.03, 0.37, 3.98, 0.23, 0.1]], "hardest_pull_eV_per_Å": 1.2, "at_a_rise_of_Å": 2.79, "as_Al_comes_clear": {"angle_from_the_normal_deg": 62, "kinetic_energy_of_its_sideways_motion_eV": 1.25, "kinetic_energy_of_the_slab_eV": 0.08, "largest_move_of_an_atom_of_the_slab_Å": 0.34}}, "least_energy_of_a_particle_that_could_give_the_kick": {"about": "By the kinematics of one elastic head-on collision, from the r²SCAN threshold. They hold only for one direct hit from behind the atom, as by an electron that has crossed a thin foil, and aren't thresholds for a plasma's ions.", "an_ion_eV": {"He": 12.5, "Ne": 5.75, "Ar": 5.85, "Kr": 7.65, "Xe": 9.96}, "an_electron_keV": 65.1}, "tests_of_the_method": {"The frozen removal energy in r²SCAN on a Γ-centred 3×3 mesh": {"eV": 4.05, "difference_eV": -0.14, "difference_%": -3.4}}, "structure": {"about": "In Å, with atoms counted from 0.", "cell": [[11.281, 0.0, 0.0], [0.0, 11.281, 0.0], [0.0, 0.0, 22.0]], "symbols": ["Al", "Al", "Al", "Al", "Al", "Al", "Al", "Al", "Al", "Al", "Al", "Al", "Al", "Al", "Al", "Al", "Al", "Al", "Al", "Al", "Al", "Al", "Al", "Al", "Al", "Al", "Al", "Al", "Al", "Al", "Al", "Al", "Al", "Al", "Al", "Al", "Al", "Al", "Al", "Al", "Al", "Al", "Al", "Al", "Al", "Al", "Al", "Al", "Al", "Al", "Al", "Al", "Al", "Al", "Al", "Al", "Al", "Al", "Al", "Al", "Al", "Al", "Al", "Al", "Al", "Al", "Al", "Al", "Al", "Al", "Al", "Al", "Al", "Al", "Al", "Al", "Al", "Al", "Al", "Al"], "positions": [[1.41, 1.41, 2.0], [1.41, 4.23, 2.0], [1.41, 7.051, 2.0], [1.41, 9.871, 2.0], [4.23, 1.41, 2.0], [4.23, 4.23, 2.0], [4.23, 7.051, 2.0], [4.23, 9.871, 2.0], [7.051, 1.41, 2.0], [7.051, 4.23, 2.0], [7.051, 7.051, 2.0], [7.051, 9.871, 2.0], [9.871, 1.41, 2.0], [9.871, 4.23, 2.0], [9.871, 7.051, 2.0], [9.871, 9.871, 2.0], [2.82, 2.82, 3.994], [2.82, 5.64, 3.994], [2.82, 8.461, 3.994], [2.82, 0.0, 3.994], [5.64, 2.82, 3.994], [5.64, 5.64, 3.994], [5.64, 8.461, 3.994], [5.64, 0.0, 3.994], [8.461, 2.82, 3.994], [8.461, 5.64, 3.994], [8.461, 8.461, 3.994], [8.461, 0.0, 3.994], [0.0, 2.82, 3.994], [0.0, 5.64, 3.994], [0.0, 8.461, 3.994], [0.0, 0.0, 3.994], [4.23, 4.23, 6.074], [4.23, 7.051, 6.074], [4.23, 9.871, 6.074], [4.23, 1.41, 6.074], [7.051, 4.23, 6.074], [7.051, 7.051, 6.074], [7.051, 9.871, 6.074], [7.051, 1.41, 6.074], [9.871, 4.23, 6.074], [9.871, 7.051, 6.074], [9.871, 9.871, 6.074], [9.871, 1.41, 6.074], [1.41, 4.23, 6.074], [1.41, 7.051, 6.074], [1.41, 9.871, 6.074], [1.41, 1.41, 6.074], [5.64, 5.64, 8.151], [5.64, 8.461, 8.151], [5.64, 0.0, 8.151], [5.64, 2.82, 8.151], [8.461, 5.64, 8.151], [8.461, 8.461, 8.151], [8.461, 0.0, 8.151], [8.461, 2.82, 8.151], [0.0, 5.64, 8.151], [0.0, 8.461, 8.151], [0.0, 0.0, 8.151], [0.0, 2.82, 8.151], [2.82, 5.64, 8.151], [2.82, 8.461, 8.151], [2.82, 0.0, 8.151], [2.82, 2.82, 8.151], [7.051, 7.051, 10.186], [7.051, 9.871, 10.186], [7.051, 1.41, 10.186], [7.051, 4.23, 10.186], [9.871, 7.051, 10.186], [9.871, 9.871, 10.186], [9.871, 1.41, 10.186], [9.871, 4.23, 10.186], [1.41, 7.051, 10.186], [1.41, 9.871, 10.186], [1.41, 1.41, 10.186], [1.41, 4.23, 10.186], [4.23, 7.051, 10.186], [4.23, 9.871, 10.186], [4.23, 1.41, 10.186], [4.23, 4.23, 10.186]], "held_atoms": [0, 1, 2, 3, 4, 5, 6, 7, 8, 9, 10, 11, 12, 13, 14, 15, 16, 17, 18, 19, 20, 21, 22, 23, 24, 25, 26, 27, 28, 29, 30, 31], "kicked_atoms": [64], "direction_of_the_kick": [0.334, 0.259, 0.906], "moves_of_over_0.2_Å_by_the_end_of_the_trial_at_5.666_eV": {"Al 64": [3.21, 2.71, 5.11], "Al 68": [0.15, -0.04, 0.16], "Al 69": [-0.05, -0.06, 0.33]}}, "run_times": ["r²SCAN relaxation in VASP (80 atoms): 1,183 s on 32 vCPUs (Intel Xeon).", "single point in VASP (r²SCAN), 8 runs (79 to 80 atoms): 179 to 698 s each on 32 vCPUs (AMD EPYC).", "single points of a free atom or molecule in VASP, in several spin states (r²SCAN) (1 atoms): 30 s on 16 vCPUs (AMD EPYC).", "a leg of a r²SCAN trajectory in VASP, 10 runs (80 atoms): 1,340 to 5,665 s each on 32 vCPUs (AMD EPYC, Intel Xeon).", "single points in VASP (r²SCAN, r²SCAN+rVV10, PBEsol, RPBE), 2 runs (79 to 80 atoms): 194 to 201 s each on 32 vCPUs (AMD EPYC).", "single points of a free atom or molecule in VASP, in several spin states (r²SCAN, r²SCAN+rVV10, PBEsol, RPBE) (1 atoms): 40 s on 16 vCPUs (AMD EPYC).", "r²SCAN single point in VASP, with Bader's charges by critic2 (80 atoms): 240 s on 32 vCPUs (AMD EPYC)."]}